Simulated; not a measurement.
{"formula": "MgPdAl2", "space_group": "Cmcm", "property": "relaxed structure and formation energy", "method": {"name": "r²SCAN", "program": "dft", "known_error": "On alloys and other crystals with few anions or none in our tests, it missed measured formation enthalpies by 0.05 eV per atom and volumes by 1.5% on average. Its competing phases and elements may have used any of our builds. Put on one zero, their energies agreed within 0.13 meV per atom in nine of ten, but about one magnetic run in fifty ended in another state."}, "notes": ["A learned potential took the relaxation's first steps, and DFT finished it. No distortion of lower symmetry was looked for, except any that an order of spins or orbitals brings, so the crystal may be unstable against one.", "The hull is built from a list of measured and predicted phases of these elements, in the same method. Most of those were relaxed by a learned potential and then loosely by DFT, which in a few left the potential's cell as it was.", "In our tests the cohesive energies of 22 transition metals missed by 0.4 eV per atom on average, and a compound carries its elements' errors in proportion.", "The states at the Fermi level are averaged over about 0.1 eV.", "The formation energy is relative to hcp Mg, fcc Pd (ferromagnetic in r²SCAN, unlike the real metal; the moments lower that metal by about 10 meV per Pd atom) and fcc Al."], "values": {"formation_energy_eV_per_atom": -0.542, "energy_above_hull_meV_per_atom": 5, "cohesive_energy_eV_per_atom": 3.79, "band_gap_eV": 0.0, "states_at_fermi_level_per_eV_per_atom": 0.28, "unenhanced_sommerfeld_coefficient_mJ_per_K2_per_mol_of_atoms": 0.66, "density_g_per_cm3": 4.48, "volume_Å3_per_atom": 17.13, "magnetic_order": "none", "dimensions_of_bonding": 3, "is_polar": false, "nearest_neighbours_Å": {"Pd–Al": 2.56, "Mg–Pd": 2.64}, "neighbours": {"Mg": "3 Pd (1 at 2.64 and 2 at 2.82 Å) and 10 Al (2 at 3.02, 4 at 3.12 and 4 at 3.15 Å)", "Pd": "6 Al (2 at 2.56 and 4 at 2.58 Å) and 3 Mg (1 at 2.64 and 2 at 2.82 Å)", "Al": "3 Pd (1 at 2.56 and 2 at 2.58 Å), 4 Al (1 at 2.80, 1 at 2.86 and 2 at 2.91 Å) and 5 Mg (1 at 3.02, 2 at 3.12 and 2 at 3.15 Å)"}, "shortest_distances_of_other_pairs_Å": {"Mg–Mg": 3.87}, "lowest_mixture_of_other_formulas": [{"formula": "Mg2PdAl3", "space_group": "P6_3/mmc", "share_of_atoms": 0.5, "formation_energy_eV_per_atom": -0.408, "structure_is_from": "Alexandria"}, {"formula": "Mg2Pd2Al3", "space_group": "C2/m", "share_of_atoms": 0.292, "formation_energy_eV_per_atom": -0.603, "structure_is_from": "OQMD"}, {"formula": "Pd2Al3", "space_group": "P-3m1", "share_of_atoms": 0.208, "formation_energy_eV_per_atom": -0.804, "structure_is_from": "the Materials Project"}], "energy_above_that_mixture_meV_per_atom": 5}, "structure": {"cell": {"a": 4.051, "b": 9.196, "c": 7.358}, "sites": [["Mg", "4c", 0, 0.0653, 0.25], ["Pd", "4c", 0, 0.7787, 0.25], ["Al", "8f", 0, 0.3545, 0.0556]], "relaxed_in": "r²SCAN", "before_relaxation": {"source": "a calculated one from the Alexandria database", "space_group": "Cmcm", "cell": {"a": 4.062, "b": 9.177, "c": 7.487}, "sites": [["Mg", "4c", 0, 0.0642, 0.25], ["Pd", "4c", 0, 0.7761, 0.25], ["Al", "8f", 0, 0.3553, 0.0561]]}}, "notes_on_the_results": {"notes": ["Another structure of this formula, one from Alexandria in space group Pnma, lies 5 meV per atom below the crystal. That structure has a formation energy of −0.548 eV per atom and 17.1 Å³ per atom, and is listed with 32 atoms in its primitive cell. On its own mesh of k-points, that structure's gap is zero in r²SCAN.", "No moments survive from a start with parallel spins."]}, "run_times": {"relaxation_and_ground_state": ["The learned potential PET-MAD, first guess at the structure, which DFT may not use (8 atoms): 14 s on 4 vCPUs (AMD EPYC).", "r²SCAN single point, 4 runs (8 atoms): from 6 s (240 k-points, light settings) to 16 s (800 k-points) on 4 vCPUs (AMD EPYC), summing to 41 s.", "r²SCAN relaxation, 2 runs (8 atoms): 12 s (800 k-points, 5 steps) and 13 s (288 k-points, 9 steps) on 16 vCPUs (AMD EPYC).", "r²SCAN single point with band energies (8 atoms, 400 k-points, bands at 286 k-points): 12 s on 16 vCPUs (AMD EPYC).", "Together these used 14 vCPU-minutes."]}}